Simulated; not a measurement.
{"formula": "CsSbS2", "space_group": "P2_1/c", "property": "infrared spectrum", "method": {"name": "r²SCAN+rVV10, from the harmonic vibrations at Γ and the Born charges, with the response to a field in r²SCAN", "program": "dft", "known_error": "In our tests of r²SCAN on 200 measured infrared and Raman lines of 41 crystals, half of the frequencies were within 1.6% and nine in ten within 7%, soft ones worst, but no intensity was compared with a measurement."}, "notes": ["By symmetry, the optical modes are 12Ag + 12Bg, seen in Raman spectra alone; and 11Au + 10Bu, seen in infrared spectra alone.", "Only a few kinds of bond are examined in naming a mode's motion, so it may also stretch others.", "The lines are at their harmonic, transverse frequencies. Stability away from Γ wasn't calculated. Intensities are areas, averaged over directions and for a mole of the formula as it's written. A relative one has the largest as 100, and is null where symmetry forbids the line. Brackets give the direction of the field that is absorbed. Only the main shares of the kinetic energy are given.", "The values leave out spin–orbit coupling.", "The remaining notes are on the crystal's structure and ground state.", "The gap in r²SCAN+rVV10 is typically 20 to 30% too narrow, by our tests."], "caution": "Some of these results are doubtful; see the notes after them.", "structure": {"cell": {"a": 7.539, "b": 9.802, "c": 7.121, "beta": 102.32}, "sites": [["Cs", "4e", 0.1564, 0.0688, 0.2896], ["Sb", "4e", 0.4059, 0.6675, 0.3617], ["S", "4e", 0.1849, 0.7452, 0.547], ["S", "4e", 0.3174, 0.0655, 0.8019]], "relaxed_in": "r²SCAN+rVV10", "starting_structure": "a measured one from the Crystallography Open Database"}, "values": {"infrared_active_lines": 21, "strongest_line_cm-1": 166, "its_intensity_km_per_mol": 273, "total_intensity_km_per_mol": 1422, "highest_polar_longitudinal_frequency_cm-1": 374, "lines": [{"frequency_cm-1": 34, "symmetry": "Bu (⊥ b)", "relative_intensity": 7, "raman_active": false, "kinetic_energy": "S 43%, Sb 40%, Cs 18%"}, {"frequency_cm-1": 35, "symmetry": "Au (∥ b)", "relative_intensity": 4, "raman_active": false, "kinetic_energy": "Cs 36%, S 33%, Sb 32%"}, {"frequency_cm-1": 35, "symmetry": "Ag", "relative_intensity": null, "raman_active": true, "kinetic_energy": "Cs 48%, Sb 39%"}, {"frequency_cm-1": 42, "symmetry": "Ag", "relative_intensity": null, "raman_active": true, "kinetic_energy": "Sb 70%, S 17%"}, {"frequency_cm-1": 44, "symmetry": "Bg", "relative_intensity": null, "raman_active": true, "kinetic_energy": "Cs 83%"}, {"frequency_cm-1": 45, "symmetry": "Bg", "relative_intensity": null, "raman_active": true, "kinetic_energy": "Sb 49%, S 35%, Cs 16%"}, {"frequency_cm-1": 48, "symmetry": "Au (∥ b)", "relative_intensity": 0, "raman_active": false, "kinetic_energy": "Cs 87%"}, {"frequency_cm-1": 53, "symmetry": "Au (∥ b)", "relative_intensity": 2, "raman_active": false, "kinetic_energy": "Cs 91%"}, {"frequency_cm-1": 53, "symmetry": "Ag", "relative_intensity": null, "raman_active": true, "kinetic_energy": "Cs 88%"}, {"frequency_cm-1": 56, "symmetry": "Bg", "relative_intensity": null, "raman_active": true, "kinetic_energy": "Cs 86%"}, {"frequency_cm-1": 57, "symmetry": "Ag", "relative_intensity": null, "raman_active": true, "kinetic_energy": "Cs 98%"}, {"frequency_cm-1": 59, "symmetry": "Bu (⊥ b)", "relative_intensity": 2, "raman_active": false, "kinetic_energy": "Cs 72%, Sb 17%"}, {"frequency_cm-1": 61, "symmetry": "Bg", "relative_intensity": null, "raman_active": true, "kinetic_energy": "Cs 82%"}, {"frequency_cm-1": 63, "symmetry": "Bu (⊥ b)", "relative_intensity": 2, "raman_active": false, "kinetic_energy": "Cs 69%, Sb 24%"}, {"frequency_cm-1": 75, "symmetry": "Bg", "relative_intensity": null, "raman_active": true, "kinetic_energy": "Sb 52%, S 30%, Cs 18%"}, {"frequency_cm-1": 76, "symmetry": "Au (∥ b)", "relative_intensity": 1, "raman_active": false, "kinetic_energy": "Sb 73%, S 23%"}, {"frequency_cm-1": 76, "symmetry": "Ag", "relative_intensity": null, "raman_active": true, "kinetic_energy": "Cs 45%, Sb 37%, S 18%"}, {"frequency_cm-1": 79, "symmetry": "Au (∥ b)", "relative_intensity": 1, "raman_active": false, "kinetic_energy": "S 45%, Sb 36%, Cs 19%"}, {"frequency_cm-1": 80, "symmetry": "Bu (⊥ b)", "relative_intensity": 8, "raman_active": false, "kinetic_energy": "Cs 54%, Sb 30%, S 16%"}, {"frequency_cm-1": 86, "symmetry": "Ag", "relative_intensity": null, "raman_active": true, "kinetic_energy": "S 57%, Sb 39%"}, {"frequency_cm-1": 93, "symmetry": "Au (∥ b)", "relative_intensity": 57, "raman_active": false, "kinetic_energy": "Sb 42%, S 39%, Cs 19%"}, {"frequency_cm-1": 95, "symmetry": "Bu (⊥ b)", "relative_intensity": 30, "raman_active": false, "kinetic_energy": "S 70%, Sb 29%"}, {"frequency_cm-1": 105, "symmetry": "Bg", "relative_intensity": null, "raman_active": true, "kinetic_energy": "S 51%, Sb 44%"}, {"frequency_cm-1": 107, "symmetry": "Ag", "relative_intensity": null, "raman_active": true, "kinetic_energy": "S 55%, Sb 44%"}, {"frequency_cm-1": 111, "symmetry": "Bg", "relative_intensity": null, "raman_active": true, "kinetic_energy": "Sb 63%, S 30%"}, {"frequency_cm-1": 125, "symmetry": "Ag", "relative_intensity": null, "raman_active": true, "kinetic_energy": "S 85%"}, {"frequency_cm-1": 141, "symmetry": "Au (∥ b)", "relative_intensity": 24, "raman_active": false, "kinetic_energy": "S 83%, Sb 16%"}, {"frequency_cm-1": 146, "symmetry": "Bu (⊥ b)", "relative_intensity": 7, "raman_active": false, "kinetic_energy": "S 86%"}, {"frequency_cm-1": 148, "symmetry": "Bg", "relative_intensity": null, "raman_active": true, "kinetic_energy": "S 79%, Sb 20%"}, {"frequency_cm-1": 160, "symmetry": "Au (∥ b)", "relative_intensity": 0, "raman_active": false, "kinetic_energy": "S 91%"}, {"frequency_cm-1": 166, "symmetry": "Bu (⊥ b)", "relative_intensity": 100, "raman_active": false, "kinetic_energy": "S 78%, Sb 20%"}, {"frequency_cm-1": 175, "symmetry": "Ag", "relative_intensity": null, "raman_active": true, "kinetic_energy": "S 95%"}, {"frequency_cm-1": 179, "symmetry": "Bg", "relative_intensity": null, "raman_active": true, "kinetic_energy": "S 92%"}, {"frequency_cm-1": 222, "symmetry": "Bu (⊥ b)", "relative_intensity": 97, "raman_active": false, "kinetic_energy": "S 93%", "motion": "stretches Sb–S"}, {"frequency_cm-1": 229, "symmetry": "Au (∥ b)", "relative_intensity": 27, "raman_active": false, "kinetic_energy": "S 93%", "motion": "stretches Sb–S"}, {"frequency_cm-1": 230, "symmetry": "Ag", "relative_intensity": null, "raman_active": true, "kinetic_energy": "S 93%", "motion": "stretches Sb–S"}, {"frequency_cm-1": 242, "symmetry": "Bg", "relative_intensity": null, "raman_active": true, "kinetic_energy": "S 89%", "motion": "stretches Sb–S"}, {"frequency_cm-1": 311, "symmetry": "Au (∥ b)", "relative_intensity": 72, "raman_active": false, "kinetic_energy": "S 79%, Sb 21%", "motion": "stretches Sb–S"}, {"frequency_cm-1": 316, "symmetry": "Bu (⊥ b)", "relative_intensity": 41, "raman_active": false, "kinetic_energy": "S 76%, Sb 24%", "motion": "stretches Sb–S"}, {"frequency_cm-1": 319, "symmetry": "Ag", "relative_intensity": null, "raman_active": true, "kinetic_energy": "S 76%, Sb 24%", "motion": "stretches Sb–S"}, {"frequency_cm-1": 319, "symmetry": "Bg", "relative_intensity": null, "raman_active": true, "kinetic_energy": "S 81%, Sb 19%", "motion": "stretches Sb–S"}, {"frequency_cm-1": 336, "symmetry": "Ag", "relative_intensity": null, "raman_active": true, "kinetic_energy": "S 83%, Sb 17%", "motion": "stretches Sb–S"}, {"frequency_cm-1": 350, "symmetry": "Au (∥ b)", "relative_intensity": 35, "raman_active": false, "kinetic_energy": "S 84%, Sb 16%", "motion": "stretches Sb–S"}, {"frequency_cm-1": 352, "symmetry": "Bg", "relative_intensity": null, "raman_active": true, "kinetic_energy": "S 86%", "motion": "stretches Sb–S"}, {"frequency_cm-1": 373, "symmetry": "Bu (⊥ b)", "relative_intensity": 3, "raman_active": false, "kinetic_energy": "S 81%, Sb 19%", "motion": "stretches Sb–S"}]}, "ground_state": {"method": "r²SCAN+rVV10", "program": "dft", "energy_above_hull_meV_per_atom": 0, "magnetic_order": "none"}, "notes_on_the_results": {"notes": ["The second strongest line, at 222 cm⁻¹, is 97% as strong as the strongest, so a small error could make them change places.", "The Born charges, as means over directions and each element's atoms, are 1.40 for Cs, 2.93 for Sb and −2.16 for S. A line's dipole needn't follow from the mean Born charges, since their principal values run from 0.92 to 5.00 for Sb and from −4.08 to −0.95 for S."]}, "run_times": {"this_property": ["r²SCAN+rVV10 finite-difference Γ-point phonons with their ground state (16 atoms, 36 k-points): 1.9 min on 16 vCPUs (AMD EPYC).", "r²SCAN DFPT permittivity and Born charges with their ground state (16 atoms, 36 k-points, further k-points of its own for the field's response): 23 s on 16 vCPUs (Intel Xeon).", "Together these used 37 vCPU-minutes."]}}